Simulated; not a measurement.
{"formula": "ReBr2Cl2", "space_group": "C2/m", "property": "relaxed structure and formation energy", "method": {"name": "r²SCAN+rVV10", "program": "our DFT code", "known_error": "On crystals of molecules or chains in our tests, it missed measured formation enthalpies by 0.07 eV per atom and volumes by 3% on average. Its competing phases and elements may have used any of our builds. Put on one zero, their energies agreed within 0.13 meV per atom in nine of ten, but about one magnetic run in fifty ended in another state."}, "notes": ["The values with spin–orbit coupling rest on a further run, with no atom moved and the spins started along c. All the others leave it out. In our tests on six compounds, our DFT code and VASP differed by 0.01 eV per atom on average in the coupling's effect on the formation energy.", "The hull is built from a list of measured and predicted phases of these elements, in the same method. Most of those were relaxed by a learned potential and then loosely by DFT, which in a few left the potential's cell as it was.", "In our tests the cohesive energies of 22 transition metals missed by 0.4 eV per atom on average, and a compound carries its elements' errors in proportion.", "A label such as Br1 counts that element's sites, in the structure's order.", "The crystal's structure is within 0.1 Å of space group Immm.", "The formation energy is relative to hcp Re, solid Br₂ and Cl₂ molecules.", "Our list of phases has no other structure of this formula, so none was compared.", "Its gap is called direct or indirect in the zone of the magnetic cell, which is twice as large as the crystal's primitive cell and folds its bands.", "Without a U, the gap in r²SCAN+rVV10 of a compound with moments on an open d shell can be several times too narrow.", "With spin–orbit coupling a gap in r²SCAN+rVV10 is usually too narrow, so it needn't be nearer the real one than the gap without.", "The magnetic orders were compared without spin–orbit coupling, which is strong on Re, and can change which is lowest.", "r²SCAN+rVV10 can choose the wrong magnetic order, or give one to a crystal that really has none."], "values": {"formation_energy_eV_per_atom": -0.648, "energy_above_hull_meV_per_atom": 0, "cohesive_energy_eV_per_atom": 3.37, "band_gap_eV": 1.14, "gap_is_direct": false, "least_direct_gap_eV": 1.29, "density_g_per_cm3": 5.63, "volume_Å3_per_atom": 24.59, "magnetic_order": "antiferromagnetic", "kind_of_order_is_decided_in_this_method": true, "net_moment_μB_per_formula_unit": 0.0, "formation_energy_with_spin_orbit_eV_per_atom": -0.634, "band_gap_with_spin_orbit_eV": 1.01, "dimensions_of_bonding": 1, "is_polar": false, "nearest_neighbours_Å": {"Re–Cl": 2.3, "Re–Br": 2.47}, "neighbours": {"Re": "2 Cl at 2.30 Å, 4 Br (2 at 2.47 and 2 at 2.61 Å) and 1 Re at 2.73 Å [ReCl₂Br₄ octahedron, angles 82 to 113°]", "Br1": "2 Re at 2.47 Å (67° apart)", "Br2": "2 Re at 2.61 Å (98° apart)", "Cl": "1 Re at 2.30 Å"}, "lowest_mixture_of_other_formulas": [{"formula": "ReBr4", "space_group": "P2/c", "share_of_atoms": 0.5, "formation_energy_eV_per_atom": -0.393, "structure_is_by_analogy": true}, {"formula": "ReCl4", "space_group": "P2/c", "share_of_atoms": 0.5, "formation_energy_eV_per_atom": -0.897, "structure_is_from": "the Materials Project"}], "energy_above_that_mixture_meV_per_atom": -3}, "structure": {"cell": {"a": 12.187, "b": 6.679, "c": 7.95, "beta": 130.53}, "sites": [["Re", "4g", 0, 0.2045, 0], ["Br", "4i", 0.2227, 0, 0.2207], ["Br", "4i", 0.3163, 0, 0.8179], ["Cl", "8j", 0.001, 0.2334, 0.2898]], "relaxed_in": "r²SCAN+rVV10", "before_relaxation": {"source": "a calculated one from the Open Quantum Materials Database", "space_group": "C2/m", "cell": {"a": 12.667, "b": 6.666, "c": 8.462, "beta": 130.15}, "sites": [["Re", "4g", 0, 0.1989, 0], ["Br", "4i", 0.2168, 0, 0.1902], ["Br", "4i", 0.3252, 0, 0.8454], ["Cl", "8j", 0.0179, 0.2293, 0.2884]]}}, "notes_on_the_results": {"notes": ["DFT reaches this structure both by itself and after a learned potential has taken the relaxation's first steps. No distortion of lower symmetry was looked for, except any that an order of spins or orbitals brings, so the crystal may be unstable against one.", "Through its 4 Br and 2 Cl, Re shares edges with 2 Re.", "The strongest bonds, judged by their lengths, form chains, and the shortest contact between those is Cl–Cl at 3.36 Å."]}, "run_times": {"relaxation_and_ground_state": ["The learned potential PET-MAD, first guess at the structure, which DFT may not use (10 atoms): 8 s on 4 vCPUs (AMD EPYC).", "Our DFT code, r²SCAN+rVV10 single point, 5 runs (10 atoms): from 6 s (75 k-points, light settings) to 13 s (45 k-points, spin-polarised) on 4 vCPUs, summing to 47 s.", "Our DFT code, r²SCAN+rVV10 single point, 13 runs (spin-polarised): from 5 s (10 atoms, 75 k-points, light settings) to 20 s (10 atoms, 192 k-points) on 16 vCPUs, summing to 2.1 min.", "Our DFT code, r²SCAN+rVV10 relaxation, 9 runs (spin-polarised): from 6 s (10 atoms, 45 k-points, 2 steps) to 33 s (20 atoms, 24 k-points, 7 steps) on 16 vCPUs, summing to 2.7 min.", "Our DFT code, r²SCAN+rVV10 single point with band energies, 3 runs (20 atoms, spin-polarised): from 11 s (18 k-points, bands at 11 k-points) to 35 s (80 k-points, bands at 54 k-points) on 16 vCPUs (Intel Xeon), summing to 73 s.", "Our DFT code, r²SCAN+rVV10+SOC single point with band energies, 2 runs (20 atoms, 18 k-points): 28 s (with a search for the band edges over many further k-points) and 37 s (bands at 11 k-points) on 16 vCPUs (Intel Xeon).", "Together these used 2.0 vCPU-hours."]}}